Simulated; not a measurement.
{"material": "amorphous Si₆₈Ca₃₂ oxide", "nominal_atomic_percent": {"Ca": 11.94, "O": 62.69, "Si": 25.37}, "how_its_cells_were_made": "The learned potential PET-MAD-S 1.6 cooled 6 melts of about 100 atoms (starting temperature 3700 to 4500 K) at 81 to 98 K/ps, with its pressure corrected to DFT's, to 45% of their starting temperature, and then to 300 K in a few ps. VASP, in r²SCAN+rVV10 without spin, then relaxed each glass's atoms and volume at 0 K. Springs kept the hot anions from pairing. So fast a quench leaves more disorder than a real glass has, and the composition may really crystallise or unmix.", "cell": "Number 4 of 6. One cell's values scatter about the glass's.", "atoms_in_the_cell": {"Ca": 12, "O": 64, "Si": 26}, "structure": {"method": "A learned potential's quench, last relaxed in r²SCAN+rVV10 by our DFT code.", "cubic_cell_side_angstrom": 11.352, "positions_angstrom": {"Ca": [[1.75, 8.43, 10.07], [11.32, 2.02, 2.58], [3.79, 6.81, 7.6], [8.42, 10.11, 9.83], [6.57, 3.56, 10.23], [7.49, 6.16, 0.85], [8.07, 11.34, 6.3], [5.28, 3.25, 6.35], [10.43, 2.0, 10.92], [6.55, 7.27, 5.73], [10.21, 7.81, 0.67], [1.0, 0.47, 5.36]], "O": [[2.68, 8.88, 8.15], [0.1, 11.2, 3.43], [9.64, 0.52, 9.18], [8.41, 5.54, 7.79], [7.04, 0.24, 4.07], [7.33, 9.35, 5.26], [2.08, 6.37, 9.25], [9.02, 7.09, 2.43], [10.86, 6.35, 8.6], [10.34, 8.35, 7.06], [4.7, 1.56, 3.96], [3.74, 3.26, 2.31], [6.9, 2.78, 4.34], [0.56, 7.05, 5.23], [3.5, 4.62, 6.72], [10.27, 0.92, 6.56], [8.29, 4.86, 3.48], [2.75, 9.05, 3.44], [7.03, 10.76, 8.3], [5.76, 4.62, 0.99], [6.84, 3.51, 7.97], [9.44, 2.98, 8.2], [1.38, 4.5, 5.08], [7.74, 11.09, 0.63], [1.88, 0.09, 7.7], [6.87, 9.41, 2.58], [0.64, 6.13, 0.78], [4.96, 10.02, 4.19], [6.03, 1.15, 6.7], [9.28, 6.82, 5.07], [6.12, 7.0, 7.87], [9.48, 9.82, 2.16], [1.98, 6.04, 3.08], [3.13, 5.14, 0.76], [10.78, 8.68, 9.79], [0.41, 8.76, 2.32], [7.0, 5.81, 10.07], [1.93, 2.4, 6.58], [8.51, 7.79, 8.87], [5.39, 1.33, 9.38], [1.99, 1.89, 3.85], [10.84, 5.39, 3.51], [10.44, 9.16, 4.62], [1.01, 4.52, 7.65], [4.29, 2.95, 11.07], [6.55, 1.67, 1.94], [2.12, 10.04, 0.84], [4.21, 7.86, 5.52], [0.32, 4.47, 10.16], [4.41, 10.8, 7.9], [9.6, 5.73, 0.03], [3.32, 0.69, 1.93], [3.22, 0.44, 10.72], [2.57, 7.67, 1.16], [8.63, 3.78, 5.89], [8.06, 2.24, 11.13], [2.83, 10.15, 5.77], [8.07, 8.58, 0.32], [2.99, 2.28, 8.91], [9.31, 1.41, 1.91], [6.36, 5.08, 5.32], [0.93, 1.09, 0.65], [10.97, 3.63, 1.11], [0.35, 1.91, 8.7]], "Si": [[3.36, 1.87, 3.05], [8.0, 9.69, 1.46], [1.79, 1.68, 8.05], [10.19, 1.52, 8.05], [8.31, 3.94, 7.5], [2.31, 0.32, 0.72], [0.88, 5.77, 4.24], [10.49, 7.83, 5.54], [7.41, 6.5, 8.7], [6.27, 1.57, 3.52], [3.98, 1.71, 10.07], [10.96, 4.92, 0.22], [4.31, 4.02, 1.01], [2.03, 4.07, 6.5], [7.55, 4.2, 4.75], [7.95, 1.35, 1.1], [3.72, 9.16, 4.76], [10.14, 7.77, 8.6], [3.0, 10.25, 7.42], [2.02, 8.94, 2.04], [5.76, 0.34, 8.05], [0.8, 5.45, 8.95], [6.56, 10.02, 4.05], [10.75, 9.82, 3.16], [9.36, 6.08, 3.57], [2.11, 6.13, 1.47]]}}, "density": {"method": "The volume that VASP's r²SCAN+rVV10 gave after the learned potential's quench.", "known_error": "It was 4% from the measured density (root mean square) in 45 oxide glasses and dense films.", "g_per_cm3": 2.54}, "thermal_conductivity": {"method": "Calculated by the harmonic theory of Allen and Feldman, in r²SCAN+rVV10 without spin, by our plane-wave PAW DFT code. That relaxed the cell's atoms again at its volume, to 0.003 eV/Å, and found its force constants by perturbation theory, at 500 eV and Γ. They were interpolated to 4×4×4 wavevectors, with the long-ranged forces of the Born charges. A mode's diffusivity sums its couplings to the others by the heat flux, and we gave that sum's delta function a Gaussian's standard deviation of 1.3 meV, which is four spacings of the lower half of the modes. The modes have Bose–Einstein statistics, and the structure is frozen at every temperature. Anharmonicity, the long free paths of sound waves, any electrons' heat and a film's interfaces are left out.", "known_error": "It usually reads low, and it failed its check on films. For about 55 bulk oxide glasses at room temperature, it gave a median 0.8 of the measured value, and 0.65 to 1.1 for eight in ten. About a quarter of those were measured as diffusivities, which we multiplied by our own heat capacities. For 19 oxide and nitride films the median was 0.8 too, but that range was 0.5 to 1.6, and it predicted the changes between one laboratory's films no better than assuming none. In–Zn and In–Ga–Zn oxides read 0.45 to 0.75, and no oxide of Hf or Zr could be checked. Other temperatures are nearly unchecked, and the cold values can be much lower still, as Si₃N₄'s was at 100 K.", "at_300_k_w_per_m_k": 0.818, "along_x_y_and_z_at_300_k_w_per_m_k": [0.794, 0.806, 0.853], "by_temperature_w_per_m_k": {"100 K": 0.439, "150 K": 0.592, "200 K": 0.694, "250 K": 0.765, "300 K": 0.818, "400 K": 0.89, "500 K": 0.934, "600 K": 0.964}}, "dielectric_response": {"method": "Perturbation theory in r²SCAN+rVV10 by our DFT code, on a shifted 2×2×2 mesh, with the ions' part from the harmonic modes at Γ. One soft mode can dominate that part in a cell.", "known_error": "These weren't themselves checked against measurements. In 356 oxide cells both constants were a median 2% above those of a method in VASP, whose static constant erred by about 25% against measured oxides. That one was 1.6 to 1.8 times too high for five of nine films with much La or Zr, and only 0.4 to 0.6 of the four highest measured constants, those of Nb₂O₅, SrTa₂O₆, LaLuO₃ and a bismuth borate.", "electronic_dielectric_constant": 2.43, "static_dielectric_constant": 6.17, "mean_born_charges_e": {"Ca": 2.32, "O": -1.71, "Si": 3.14}}, "run_times": ["r²SCAN+rVV10 relaxation, perturbation theory with a field and Allen–Feldman sums in our DFT code (102 atoms): 524 s on 16 vCPUs (AMD EPYC)."]}